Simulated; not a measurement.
{"formula": "La2RhRuO8", "space_group": "P-1", "property": "band gap and magnetic moments under pressure", "method": {"name": "r²SCAN, from cells of slightly less and more volume with the shape and atoms relaxed, at 0 K", "program": "dft", "known_error": "In our tests of r²SCAN on nine mostly stiff crystals without moments, the gap's dE/d ln V was on average 1.0 eV from the measured one and its dE/dP 7 meV per GPa, though a soft crystal's error per GPa can be many times that, and those tests say nothing of a magnet's slopes."}, "notes": ["The remaining notes are on the crystal's structure and ground state.", "The ground state leaves out spin–orbit coupling, which is strong on Rh and Ru, and can change or remove the moments, and with them the order and any gap.", "r²SCAN can choose the wrong magnetic order, or give one to a crystal that really has none."], "caution": "The crystal's structure or ground state is in some doubt; see the notes after the results.", "structure": {"cell": {"a": 5.176, "b": 6.057, "c": 6.039, "alpha": 76.41, "beta": 75.07, "gamma": 69.93}, "sites": [["La", "2i", 0.3846, 0.3479, 0.8037], ["Rh", "1a", 0, 0, 0], ["Ru", "1b", 0, 0, 0.5], ["O", "2i", 0.2081, 0.6704, 0.0316], ["O", "2i", 0.2156, 0.0689, 0.6814], ["O", "2i", 0.2401, 0.6774, 0.5225], ["O", "2i", 0.232, 0.0601, 0.1857]], "relaxed_in": "r²SCAN", "starting_structure": "a calculated one from the Alexandria database"}, "values": {"gap_slope_with_pressure_meV_per_GPa": -22.6, "gap_slope_with_log_volume_eV": 1.68, "least_direct_gap_slope_with_log_volume_eV": 1.85, "log_moment_slope_with_log_volume": 0.84, "hydrostatic_bulk_modulus_GPa": 74.4}, "ground_state": {"method": "r²SCAN", "program": "dft", "energy_above_hull_meV_per_atom": 91, "band_gap_eV": 0.2, "magnetic_order": "antiferromagnetic"}, "notes_on_the_results": {"notes": ["With 1% less and more volume (steps of 0.01 in ln V), and the shape and atoms relaxed, in the same magnetic order, the pressure changes by +0.78 and −0.71 GPa, which is a bulk modulus of 74.4 GPa. Each 1% of volume changes a by 0.95%, b by 0.03% and c by 0.06%, and the angles too.", "The r²SCAN gap changes by −16 meV when squeezed and by +18 meV when stretched, so dE/d ln V is 1.68 eV and dE/dP is −22.6 meV per GPa.", "The least direct gap changes by −17 meV when squeezed and by +20 meV when stretched, so its dE/d ln V is 1.85 eV and its dE/dP is −24.8 meV per GPa.", "The integral of the spin density's size, which is 0.39 μB per atom, changes by −0.89% when squeezed and by +0.79% when stretched, so d ln m/d ln V is 0.84.", "The remaining notes are on the crystal's structure and ground state.", "In its magnetic order, a distortion shifts atoms by up to 0.02 Å, which is averaged out in the structure that is given.", "Without a U, the gap in r²SCAN of a compound with moments on an open d shell can be several times too narrow."]}, "run_times": {"this_property": ["r²SCAN relaxation in a fixed cell, 11 runs (48 atoms, 72 k-points, spin-polarised): from 85 s (1 step) to 4.3 min (8 steps) on 16 vCPUs (AMD EPYC), summing to 27 min.", "r²SCAN single point with band energies, 3 runs (48 atoms, 72 k-points, spin-polarised): from 2.5 min (bands at 131 k-points) to 3.1 min (bands at 147 k-points) on 16 vCPUs (AMD EPYC), summing to 8.2 min.", "Together these used 9.5 vCPU-hours."]}}